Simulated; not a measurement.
{"title": "A matched pair for the selective deposition of Si: SiCl₄, with no inhibitor, on bare Si and on SiO₂", "precursor": "SiCl₄ [silicon tetrachloride]", "series": ["Selective deposition: SiCl₄ [silicon tetrachloride], with no inhibitor, on two surfaces. The first is each member in turn, and the second is amorphous SiO₂ with 4.1 OH per nm²", "Selective deposition: each precursor, with no inhibitor, on two surfaces. The first is bare Si(100), with buckled dimers (p(2×2)), and the second is amorphous SiO₂ with 4.1 OH per nm²", "Selective deposition: SiCl₄ [silicon tetrachloride], with no inhibitor, on two surfaces. The first is bare Si(100), with buckled dimers (p(2×2)), and the second is each member in turn"], "method": "Plane-wave PAW DFT, on periodic slabs. Learned potentials quenched any glass and proposed the poses and paths, and r²SCAN+rVV10 refined the lowest, so it gives the structures, bond lengths and charges. The other functionals' energies are single points on those structures, with hybrids only where the slab has a gap. A lower pose or path may exist, and only a few sorts of first reaction were searched.", "known_errors": "Such calculations failed our test of whether they predict a measured selectivity. A kinetic rule, which we fixed beforehand, turned their energies into a call of growth on one surface, on the other, or with no selectivity. It was right for 22 of 50 published cases (44%), where always saying “no selectivity” is right for 25. Of the 25 selective cases it got 6 and had 3 backwards, and it called 9 of the other 25 selective. Where all the functionals agreed it was right for 19 of 38. On 24 further cases it got 11, as does that same guess. This tests the slabs, the energies and that rule together, and says nothing of any one energy's accuracy. The simpler comparisons of rates that are given here weren't tested themselves, and neither they nor the methods' agreement should be read as a forecast of whether or where a film grows. Each surface is one small, ideal patch, which is taken to stay as it is. A rate is that of the most reactive site that was found, however scarce, so a face with few such sites can seem as reactive as one with many. Steps, grain boundaries, dirt, later reactions, the precursor's decomposition in the gas and the growth of nuclei are left out, so a ratio of first steps' rates isn't a film's selectivity. This method's transition states missed our check against measurements: r²SCAN+rVV10 put 18 of 19, mostly of small molecules on silicon and metals, lower against the gas than experiments do, and was off by 0.38 eV on average (76% of their mean size, or 3.7 decades in a rate at 250 °C), and rev-vdW-DF2 by 0.30 eV (59%). A second check judged r²SCAN+rVV10's mean errors by pass marks that we fixed beforehand. Its measurements are mostly of small molecules, and its desorptions mostly of weakly bound ones, near 200 K. The 55 free-energy barriers to desorption from metals were 22% off, mostly too high, which passes, but is no better than guessing one value for all (rev-vdW-DF2 was 30% off, mostly too low, and misses). Without Au and Ag r²SCAN+rVV10's error is 32%, which would miss. The 31 on bare oxides and graphite were 18% off, which passes (rev-vdW-DF2 was 29% off, and misses). The 20 prefactors of desorption were 1.5 decades off, mostly too high, which only just passes, but is no better than guessing one value for all. The 16 free-energy barriers to a first reaction on metals were 26% off, mostly too low, which misses (rev-vdW-DF2 was 26% off, mostly too low, and misses). The 14 free-energy barriers to a layer's decomposition on metals were 51% off, mostly too high, which misses, and is no better than guessing one value for all (rev-vdW-DF2 was 50% off, and misses). The worst was four times too high, in a perfect layer that left its fragments no free site, and 3 more layers gave no value. The 10 chances that a precursor reacts at a collision were 4.2 decades off, too high in 8, which misses, and is no better than guessing one value for all (rev-vdW-DF2 was 4.0 decades off, too high in 8, and misses). About half of those references are our estimates from the dose that saturates a face, whereas the calculation is for its best site. The 12 chances that H₂ or CH₄ reacts at a collision with a metal were 1.6 decades off, too high in 12, which passes (rev-vdW-DF2 was 1.0 decades off, too high in 10, and passes). The 43 full layers' densities were 27% off, which misses. On metals the outcome was right for 42 of 43 molecules that react on heating, and 18 of 27 that leave whole, which misses. Another 5 of its slowest cases hadn't ended. No rate was checked for a precursor of Mo, Ru or Hf, on a native oxide, or for any precursor on a layer. The SiO₂ slab isn't in its lowest form. The values here count from the slab as it was prepared, unless they say otherwise.", "definitions": "Energies are electronic ones, in eV, with no zero-point term. A binding energy, a top and a reaction energy count from the surface and the molecule apart, and are negative where they lie lower. A reaction's top is its highest saddle, or what stands in for one, and its products may lie higher still. Its barrier is that top above the whole molecule's bound state, as it's given. No barrier was searched between that state and the gas or a path's start, so the desorption barrier is taken as the binding's size. A reaction's values are those of the site where its path was followed, and its product may lie lower at another. A table of the fastest reaction's rates takes each method's own fastest at each temperature. A star marks what is bound to the surface, and ·H a molecule or ligand that has taken up a hydrogen.", "rates": {"about": "Rates are by transition-state theory, from each named method's energies on r²SCAN+rVV10's structures, with a value for each temperature. The spread is the range of the methods' logarithms. rev-vdW-DF2 and optB88-vdW are close kin, so their agreement shows little. Gases are ideal, with their translation, rigid rotation, symmetry number and spin. Calculated vibrations are r²SCAN+rVV10's harmonic ones, of the whole molecule and of the surface's light atoms that it engages. A small imaginary one counts as real, and any under 50 cm⁻¹ is raised to that. Every site is taken to cover 0.2 nm², to match the calculated one, to ignore its neighbours and to trap each molecule that strikes it while it's empty. Desorption follows from that by detailed balance. “At once” marks a constant over kT/h, about 10¹³ s⁻¹, where this theory fails and no spread is given. A reaction's rate is how fast an unreacted site is converted for good, if that were its only reaction. A product can fall back until its by-product leaves, or until a further step uses it up, which is assumed to take a second. Only the time that a site spends unreacted is counted, so a rate can exceed that step's. The rate includes the wait for a molecule, so it can't exceed the collisions, and methods that all reach that limit may still differ on the barrier. Tunnelling, other conformers and a weakly bound molecule's free gliding are left out, so the spread isn't the whole error. These are single steps on an ideal face, and not rates of growth.", "celsius": [400, 500, 600], "pressures_Pa": {"precursor": 10}}, "surfaces": {"bare Si": {"is": "bare Si(100), with buckled dimers (p(2×2))", "note": "The p(2×2) buckling stands in for the real face's closely related c(4×2).", "slab's_band_edges_from_the_vacuum_eV": {"r²SCAN+rVV10": {"highest_filled": -5.35, "lowest_empty": -4.9}, "HSE06-D3(BJ)": {"highest_filled": -5.51, "lowest_empty": -4.7}}}, "SiO₂": {"is": "amorphous SiO₂ with 4.1 OH per nm²", "note": "This is one patch of 1.5 nm² of one glass, whose sites differ from each other and from other patches'. It has strained small rings, and hollows about 5 Å deep.", "its_form_here": "These are the values of another form of the surface, 0.02 eV below the prepared one in r²SCAN+rVV10, to which it relaxed once a molecule was taken off.", "slab's_band_edges_from_the_vacuum_eV": {"r²SCAN+rVV10": {"highest_filled": -7.93, "lowest_empty": -1.73}, "HSE06-D3(BJ)": {"highest_filled": -8.87, "lowest_empty": -1.55}}}}, "precursor_on_the_clean_surfaces": {"bare Si": {"cell": "1.18 nm², 72 atoms before the gas, 2×2 k-points and 510 eV", "doubts": ["Scissions were searched for within a row of dimers. One across the trough between two rows is given only if a pose fell that way, and its top might be lower, as one molecule's was by 0.25 eV."], "whole_molecule": {"held_by": "no bond or hydrogen bond, going by distances", "shortest_distances_Å": {"its Cl to the face's Si": 3.26}, "binding_energy_eV": {"r²SCAN+rVV10": -0.42, "rev-vdW-DF2": -0.43, "optB88-vdW": -0.55, "HSE06-D3(BJ)": -0.63, "spread": "0.21 eV (50%)"}, "vibrations": "calculated", "desorption": {"log10_rate_constant_per_second": {"r²SCAN+rVV10": ["at once", "at once", "at once"], "rev-vdW-DF2": ["at once", "at once", "at once"], "optB88-vdW": [12.3, 12.7, 13.0], "HSE06-D3(BJ)": [11.7, 12.2, 12.5]}}}, "fastest_reaction_by_r²SCAN+rVV10_at_500_C": {"equation": "SiCl₄ → SiCl₃* + Cl* (one of its paths)", "doubts": ["Some of these results are doubtful; see the notes after them."], "sort": "scission of its Si–Cl bond", "lengths_at_its_top_Å": {"Si–Cl, parting": 2.06, "Si–Si, forming": 2.9, "Cl–Si, forming": 3.98}, "barrier_eV": {"r²SCAN+rVV10": 0.35, "rev-vdW-DF2": 0.3, "optB88-vdW": 0.31, "HSE06-D3(BJ)": 0.34, "spread": "0.05 eV (14%)"}, "top_eV": {"r²SCAN+rVV10": -0.07, "rev-vdW-DF2": -0.13, "optB88-vdW": -0.23, "HSE06-D3(BJ)": -0.28, "spread": "0.21 eV"}, "reaction_energy_eV": {"r²SCAN+rVV10": -2.43, "rev-vdW-DF2": -2.11, "optB88-vdW": -2.31, "HSE06-D3(BJ)": -2.62, "spread": "0.51 eV (21%)"}, "vibrations": "calculated", "log10_prefactor_per_second_at_500_C": 12.2, "notes_on_the_results": {"doubts": ["Another proposed path, which might be lower, came to nothing in DFT."]}}, "other_reactions": [{"equation": "SiCl₄ → SiCl₃* + Cl* (one of its paths)", "r²SCAN+rVV10": {"reaction_energy_eV": -2.58}, "notes_on_the_results": {"doubts": ["No path was found."]}}]}, "SiO₂": {"cell": "1.45 nm², 101 atoms before the gas, 1×1 k-points and 540 eV", "whole_molecule": {"held_by": "1 hydrogen bond between its Cl and the face's H", "shortest_distances_Å": {"its Cl to the face's H": 2.3}, "bader_charge_of_the_bound_molecule_e": 0.03, "binding_energy_eV": {"r²SCAN+rVV10": -0.59, "rev-vdW-DF2": -0.54, "optB88-vdW": -0.79, "HSE06-D3(BJ)": -0.75, "ωB97M-V": -0.62, "spread": "0.25 eV (42%)"}, "vibrations": "calculated", "desorption": {"log10_prefactor_per_second_at_500_C": 15.3, "log10_rate_constant_per_second": {"r²SCAN+rVV10": [12.2, 12.6, 12.9], "rev-vdW-DF2": [12.5, 12.9, 13.1], "optB88-vdW": [10.7, 11.3, 11.7], "HSE06-D3(BJ)": [10.9, 11.5, 11.9], "ωB97M-V": [11.9, 12.4, 12.7], "spread": [1.8, 1.6, 1.4]}}}, "fastest_reaction_by_r²SCAN+rVV10_at_500_C": {"equation": "O–H* + SiCl₄ → O–SiCl₃* + HCl", "doubts": ["Some of these results are doubtful; see the notes after them."], "sort": "exchange of its Cl with the face's O–H", "lengths_at_its_top_Å": {"O–H, parting": 1.02, "Si–Cl, parting": 2.8, "H–Cl, forming": 2.19, "Si–O, forming": 1.76}, "barrier_eV": {"r²SCAN+rVV10": 1.0, "rev-vdW-DF2": 1.06, "optB88-vdW": 1.14, "HSE06-D3(BJ)": 1.16, "ωB97M-V": 1.05, "spread": "0.16 eV (16%)"}, "top_eV": {"r²SCAN+rVV10": 0.42, "rev-vdW-DF2": 0.51, "optB88-vdW": 0.36, "HSE06-D3(BJ)": 0.41, "ωB97M-V": 0.43, "spread": "0.15 eV (36%)"}, "desorption_barrier_of_the_by_product_eV": {"r²SCAN+rVV10": 0.32, "rev-vdW-DF2": 0.27, "optB88-vdW": 0.32, "HSE06-D3(BJ)": 0.32, "ωB97M-V": 0.25, "spread": "0.07 eV (22%)"}, "vibrations": "calculated", "log10_prefactor_per_second_at_500_C": 10.6, "notes_on_the_results": {"doubts": ["An approximate top stands in for its transition state, so its rate is rough.", "Its top is a saddle that a separate search of ours found, and wasn't converged again here."]}}}}, "comparison": {"about": "These are calculated steps on ideal slabs, and no forecast of whether or where a film grows, even where the methods agree. A rule that we built on such steps called 22 of 50 published cases of selective deposition rightly (44%), where always saying “no selectivity” gets 25. What follows comes from the same states as the rates above. The precursor's uptake is how often an empty site gains it for at least a second. Where the bound molecule stays that long, every collision is assumed to count, less any that a calculated saddle before that state turns back. Otherwise it's the collisions times the chance of its likeliest reaction that leaves its central atom there. It has a range where a product can fall back or carry that atom off, or where the whole molecule, if it ignored its neighbours, would fill most sites but leaves within a second, as the further step that uses that state up takes a second or no time. Where r²SCAN+rVV10 has a by-product leave within that second, its calculated exit is the further step, and gives no range.", "log10_of_the_precursor's_uptake_on_bare Si_over_that_on_SiO₂": {"r²SCAN+rVV10": [4.9, 4.5, 4.1], "rev-vdW-DF2": [6.1, 5.3, "3.8 to 5.1"], "optB88-vdW": [5.7, 5.1, 4.0], "HSE06-D3(BJ)": [6.4, 5.8, 5.3], "spread": [1.5, 1.3, 1.5]}, "at_500_C": "By r²SCAN+rVV10, on bare Si the precursor is taken up by reacting (SiCl₄ → SiCl₃* + Cl* (one of its paths)), at about 10^1 s⁻¹. On bare Si that reaction may have an easier way than the one that is given, so the rate may be too low. On bare Si a reaction whose path wasn't found could be faster. On SiO₂ the precursor is taken up by reacting (O–H* + SiCl₄ → O–SiCl₃* + HCl), at very roughly 10^-4 s⁻¹. On SiO₂ the top is approximate, so the rate is rough. Its calculated uptake is at least tenfold faster on bare Si by all 4 methods."}, "run_times": {"about": "Measured hours of all the calculations that this pair draws on, most of which other records share. A card is a GPU.", "programs": ["dft", "dft", "PET-MAD-S 1.6.0", "simple-dftd3 1.7"], "r²SCAN+rVV10": {"core_hours": 132.92}, "rev-vdW-DF2": {"core_hours": 6.94}, "optB88-vdW": {"core_hours": 6.38}, "HSE06-D3(BJ)": {"core_hours": 11.42, "card_hours": 0.02}, "ωB97M-V": {"core_hours": 6.26, "card_hours": 0.06}, "searches, and other runs": {"core_hours": 40.15, "card_hours": 0.06}}}